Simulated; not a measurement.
{"formula": "FeRh6Al", "space_group": "C2/m", "property": "orbital make-up of the electronic states", "method": {"name": "r²SCAN, with Löwdin's projections of the states", "program": "our DFT code", "known_error": "In our tests on 61 crystals, our DFT code and VASP agreed within 0.05 eV on a centre and 1 point on a share nine times in ten, but another choice of orbitals often changes a share by 10 to 60% of itself, and typically moves a centre by 0.1 eV, or by 0.3 for an early metal's d and 0.7 for a metal's p."}, "notes": ["Our DFT code projects the states on free atoms' orbitals, made orthogonal by Löwdin's method, and our own script averages over energy, so counts and shares are approximate.", "A shell's centre is the mean energy of the middle 80% of its filled states, over all its element's atoms, and its marks are the means around their 10% and 90% points. Its count includes its share of the bonds, so a formally empty shell has one too.", "Energies are from the Fermi level, and states are counted down to −12 eV, or −17 for Al 3p. A shell may have gaps between its marks, so its centre is a mean and needn't be a level. Weight in a distant band can pull a mark far out, and the centre too.", "Densities of states are of both spins, and are converged to about 5%, except beside narrow peaks and in dips. Those at the Fermi level are averaged over about 0.1 eV, so beside a steep edge they take in its tail.", "The rest of the states lies in shells that aren't named, such as most elements' outer s, or in no orbital, as between the atoms. Most metals' empty p shells aren't projected on, so their neighbours' counts and shares take in part of that weight.", "The remaining notes are on the crystal's structure and ground state.", "r²SCAN puts the magnetic metals Cr, Fe and Co too low in energy beside many of their compounds, so one that has been made can seem unstable, most of all where that element is among its competing phases.", "r²SCAN can give a metal moments that are too large, or that the real one lacks, and can choose the wrong order."], "structure": {"cell": {"a": 8.404, "b": 3.809, "c": 7.61, "beta": 116.99}, "sites": [["Fe", "2a", 0, 0, 0], ["Rh", "4i", 0.2488, 0, 0.8749], ["Rh", "4i", 0.2504, 0, 0.3744], ["Rh", "4i", 0.4991, 0, 0.7526], ["Al", "2c", 0, 0, 0.5]], "relaxed_in": "r²SCAN", "starting_structure": "a calculated one from the Alexandria database"}, "values": {"filled_shells": {"Fe 3d": {"electrons_per_atom": 6.4, "centre_eV": -3.68, "lower_mark_eV": -5.5, "upper_mark_eV": -1.0}, "Rh 4d": {"electrons_per_atom": 8.3, "centre_eV": -3.03, "lower_mark_eV": -5.4, "upper_mark_eV": -0.8}, "Al 3p": {"electrons_per_atom": 2.1, "centre_eV": -4.09, "lower_mark_eV": -6.2, "upper_mark_eV": -1.3}}, "states_at_the_fermi_level_per_eV_per_atom": 0.77, "mean_states_per_eV_per_atom_in_ranges_from_the_fermi_level": {"−1.5 to 0 eV": 1.16, "−0.3 to 0 eV": 0.6, "0 to 0.3 eV": 1.11, "0 to 1.5 eV": 0.9}, "shares_at_the_fermi_level_percent": {"Rh 4d": 77, "Fe 3d": 13, "Al 3p": 2, "the rest": 8}, "states_at_the_fermi_level_per_eV_per_atom_of_its_element": {"Fe 3d": 0.81, "Rh 4d": 0.79, "Al 3p": 0.15}}, "ground_state": {"method": "r²SCAN", "program": "our DFT code", "energy_above_hull_meV_per_atom": 60, "magnetic_order": "antiferromagnetic"}, "notes_on_the_results": {"notes": ["Within 1.5 eV of the Fermi level the density of states, per eV and atom and averaged over about 0.1 eV, is highest (1.68) at −1.20 eV. Within 1.5 eV of the Fermi level it is lowest (0.56) at −0.15 eV."]}, "run_times": {"this_property": ["Our DFT code, r²SCAN single point with density of states (16 atoms, 300 k-points, 1,805-point k-mesh for the density of states, spin-polarised): 1.9 min on 16 vCPUs (AMD EPYC)."]}}